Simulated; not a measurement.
{"what": "Modifying a surface, as before an etch: added S, on bare Ag(100)", "coverage": "12 S atoms in the cell, which is 9.0 per nm², or 3/4 for each (1×1) cell of the unreconstructed face", "series": "The coverage changes, through 1, 4, 8, 12, 16 and 24 in the cell.", "method": "Plane-wave PAW DFT in our DFT code, with a smooth cutoff centred on 570 eV, a Γ-centred 3×3 mesh, a dipole correction, and Gaussian smearing of 0.2 eV, extrapolated to zero. Slabs and gases were relaxed in r²SCAN+rVV10. RPBE and rev-vdW-DF2 are single points on the r²SCAN+rVV10 structures and lattice, and of those only rev-vdW-DF2 has dispersion. The cell keeps the untreated lattice, so a modified layer can be strained. Energies have no zero-point, thermal or spin–orbit terms, and none is a barrier. Each slab's energy had a search for lower electronic states, spin-polarised ones included. Each gas is the lowest of a few shapes, in each functional's own lowest spin, which needn't be the measured ground state.", "starting_surface": "Ag₈₀, over 132.9 Å². The slab was cut from the bulk crystal, with 5 atomic layers. The lowest 2 are held at the bulk's places.", "search": "Basin hopping with short anneals, on the learned potentials PET-MAD-XS and PET-MAD-S (1.6), which have no spin, tried 17,362 structures, with the added atoms on the surface, in its bonds and beneath it. From the lowest, 400 more were tried on another learned potential. The lowest structures on like materials, at a lower coverage (repeated at other sites) and with other added elements were also tried here, first on a learned potential. The surface's own atoms could move, but none was added or lost. A structure didn't count if a molecule had come off, if two like added atoms had bonded, if one lay among the held atoms, or if it stood over 6 Å above the starting top. DFT calculated 20 of them and relaxed 16, with PET-MAD-S choosing the optimiser's steps. DFT ranked them without spin, apart from the few that had a search for lower states. The lowest in this cell needn't be the real surface's form, nor one that it can reach.", "known_errors": "This kind's check against measurements passed for structures, and missed for energies and levels. In r²SCAN+rVV10, 25 bond lengths of adatoms on metals, Si and Ge were off by a mean 1.3% (0.03 Å), and the commonest site was right in all 30 layers, though for I on Ni(100) the lowest structure was a rebuilt one, and not the measured overlayer. It overbound H, O, Cl and I on metals by a mean 12% of the bond to the free atom (0.41 eV in 14 cases, against a mark of 8%), and by 28% in the four with a halogen. On those 14, rev-vdW-DF2 erred by 12% and RPBE by 5%. They take the lowest calculated coverage, which can be below the measured one. In r²SCAN+rVV10, eight changes of a work function, ionisation energy or electron affinity were off by a mean 38% (0.51 eV, against a mark of 25%), and 11 of 12 measured signs were right. The largest error was 87% (2.6 eV), for O on diamond, where the search found a rebuilt layer that the real surface needn't have. Against nine measured enthalpies of reactions among main-group gases, the bare electronic energies were off by a mean 2% (0.16 eV) in r²SCAN+rVV10, 8% in RPBE, 5% in rev-vdW-DF2 and 2% in HSE06. Against four of tungsten's fluorides, which also lack spin–orbit coupling, r²SCAN+rVV10 overbound by a mean 7% (0.9 eV). Removal energies haven't been checked against measurements, and aren't etch rates. They can jump by several eV between coverages, with how well the hole heals. Of about 1,600 whose remaining atoms another calculation also reached, a fifth were over 10% lower with the rest in its lowest known form. RPBE's removal energies can be far below the others'. In one test each on Si, TiN and HfO₂, relaxing the slabs in RPBE at its own volume raised them by 1, 5 and 19% (up to 0.65 eV), which closed under a fifth of that difference. A second search, twice as hard and from another seed, ended over 0.05 eV a cell above or below the first in 3 of 78 plain overlayers, and in 33 of 76 rebuilt layers. Those 33 differed by a median 3% of the mean reaction energy (0.04 eV), and four by over 10%. On the same structures and one k-point, VASP differed from our DFT code by a mean 0.7% in both 173 reaction energies (0.01 eV) and 100 removal energies (0.03 eV). Lower structures can still have been missed. A rebuilt layer's shift of levels depends on the structure that its search ended in, which all the methods share. In 76 such layers a second search moved it by a mean 22% (0.24 eV) in r²SCAN+rVV10, and by up to 2 eV, with a change of sign. It moved 78 plain overlayers' shifts by a mean 4%, and seven of those by 0.05 to 0.5 eV.", "lowest_structure_in_r²SCAN+rVV10": "Back bonds broken in the cell: 54. Added atoms that lie beneath a neighbour: 4. Atoms other than H, N, O, S and halogens that lie over 1.2 Å from the starting places that they best match: 10 Ag (up to 5.8 Å; 10 lifted by over 1.5 Å, and at most 4.1). With so many moved, another matching of the atoms could give far fewer broken and new bonds. New bonds among the surface's own atoms: 14 Ag–Ag.", "reaction_energies_eV (negative is downhill)": [{"reaction": "1/2 S₂(g) → S(surface)", "mean_from_the_starting_surface": {"r²SCAN+rVV10": -1.31, "RPBE": -0.71, "rev-vdW-DF2": -1.14}, "methods_on_its_sign": "they agree", "mean_from_8_to_12_in_the_cell": {"r²SCAN+rVV10": -0.93, "RPBE": -0.37, "rev-vdW-DF2": -0.81}}, {"reaction": "S(g) → S(surface)", "mean_from_the_starting_surface": {"r²SCAN+rVV10": -3.73, "RPBE": -3.05, "rev-vdW-DF2": -3.6}, "methods_on_its_sign": "they agree"}, {"reaction": "H₂S(g) → S(surface) + H₂(g)", "mean_from_the_starting_surface": {"r²SCAN+rVV10": -0.49, "RPBE": 0.05, "rev-vdW-DF2": -0.37}, "methods_on_its_sign": "they disagree, though the two with dispersion agree"}], "taking_off_an_atom": {"about": "The energy to take one atom of the surface into the gas, alone or with ligands from within 5 Å. PET-MAD-S ranked up to 12 unlike atoms that have enough within that reach, mostly with only their own and the nearest others, and DFT relaxed what the easiest of those left behind. That had no further search, so each value is an upper bound on its reaction's energy in this cell. A lone atom was taken from a modified site. Bonds and moves are net changes, since a like atom can drop into the hole. Only these products were tried.", "from_this_surface": [{"leaves_as": "Ag(g)", "its_unpaired_electrons_in_r²SCAN+rVV10": 1, "energy_eV": {"r²SCAN+rVV10": 3.34, "RPBE": 2.31, "rev-vdW-DF2": 3.0}, "methods_on_the_sign": "they agree", "bonds_cut": {"Ag–Ag": 4, "Ag–S": 2}, "net_bonds_gained_by_the_rest": {"Ag–S": 4}, "atoms_tried": 4, "largest_move_of_the_rest_Å": 0.52}], "from_the_starting_surface": [{"leaves_as": "Ag(g)", "its_unpaired_electrons_in_r²SCAN+rVV10": 1, "energy_eV": {"r²SCAN+rVV10": 3.69, "RPBE": 2.36, "rev-vdW-DF2": 3.23}, "methods_on_the_sign": "they agree", "bonds_cut": {"Ag–Ag": 8}, "atoms_tried": 1, "largest_move_of_the_rest_Å": 0.04}]}, "the_modified_layer": {"about": "All in r²SCAN+rVV10, as means over each group. For the surface's own atoms, two numbers are the values before and after the modification. Bonds are judged by distance. A back bond joins two of the starting surface's atoms, other than H and terminal groups, and counts as broken once it's 25% longer or another atom has gone into it. ICOHP (more negative for a stronger covalent bond, and not a bond energy) and the bond order ICOBI come from our DFT code's own, still provisional projection, and compare only between bonds of the same elements. Bader's charges are left out where their basins are in doubt. Löwdin's depend on the projection, and show only trends.", "added_atoms": [{"atoms": "8 S, bonded to 4 Ag", "height_over_those_Å": 0.94, "Bader_charge_e": -0.67, "Löwdin_charge_e": -0.76, "S–Ag": {"length_Å": 2.491, "range_Å": [2.34, 2.74], "ICOHP_eV": -1.76, "ICOBI": 0.3}}, {"atoms": "4 S, bonded to 10 Ag, with at least one of those over 0.6 Å above it", "height_over_those_Å": 0.42, "Bader_charge_e": -0.72, "Löwdin_charge_e": -0.86, "S–Ag": {"length_Å": 2.845, "range_Å": [2.71, 2.9], "ICOHP_eV": -0.61, "ICOBI": 0.11}}], "lowest_and_highest_added_atom_over_the_starting_top_Å": [-2.01, 2.31], "mean_distance_to_the_nearest_like_added_atom_Å": {"S": 3.83}, "the_surface's_atoms": [{"atoms": "8 Ag, bonded to 1 S of the added atoms", "rise_Å": -0.01, "Bader_charge_e": [0.0, 0.06], "change_of_Löwdin_charge_e": 0.03, "back_bonds_an_atom": {"before": 12.0, "kept": 11.0, "broken": 1.0}, "kept_back_bonds": {"to": "Ag", "length_Å": [2.884, 2.884], "ICOHP_eV": [-0.61, -0.6], "ICOBI": [0.085, 0.085]}}, {"atoms": "22 Ag, bonded to 2 S of the added atoms", "rise_Å": -0.01, "Bader_charge_e": [0.0, 0.19], "change_of_Löwdin_charge_e": 0.22, "back_bonds_an_atom": {"before": 10.2, "kept": 8.5, "broken": 1.6, "new": {"Ag": 0.5}}, "kept_back_bonds": {"to": "Ag", "length_Å": [2.876, 2.918], "ICOHP_eV": [-0.62, -0.56], "ICOBI": [0.093, 0.083]}}, {"atoms": "10 lifted Ag, bonded to 2 S of the added atoms", "rise_Å": 2.25, "Bader_charge_e": [0.0, 0.34], "change_of_Löwdin_charge_e": 0.38, "back_bonds_an_atom": {"before": 9.6, "kept": 3.4, "broken": 6.2, "new": {"Ag": 1.4}}, "kept_back_bonds": {"to": "Ag", "length_Å": [2.872, 3.104], "ICOHP_eV": [-0.66, -0.38], "ICOBI": [0.103, 0.055]}}], "broken_back_bonds_in_the_cell": 54}, "levels_eV": {"work_function_before_and_after": {"r²SCAN+rVV10": [4.28, 5.12], "RPBE": [4.05, 4.84], "rev-vdW-DF2": [4.53, 5.23]}, "its_change": {"r²SCAN+rVV10": 0.85, "RPBE": 0.79, "rev-vdW-DF2": 0.7}}, "other_structures": {"others_that_r²SCAN+rVV10_relaxed_to_within_0.01_to_0.2_eV_a_cell": 7, "some_with_other_sites_or_bonds (which needn't be the next lowest)": [{"r²SCAN+rVV10_energy_above_this_one_eV_a_cell": 0.12, "added_atoms": "4 S bonded to 7 Ag, with at least one of those over 0.6 Å above it; 2 S bonded to 4 Ag; 2 S bonded to 4 Ag, with at least one of those over 0.6 Å above it; 2 S bonded to 5 Ag; 2 S bonded to 5 Ag, with at least one of those over 0.6 Å above it. Broken bonds of the surface's own: 60. New ones: 6."}]}, "structure": {"about": "Relaxed in r²SCAN+rVV10, in Cartesian Å, and without its 32 deepest atoms.", "cell": [[11.53, 0.0, 0.0], [0.0, 11.53, 0.0], [0.0, 0.0, 28.0]], "added": ["S 0.53 2.36 12.44", "S 6.29 8.12 12.44", "S 11.02 9.16 12.42", "S 5.25 3.40 12.42", "S 2.72 5.93 11.50", "S 8.48 0.17 11.50", "S 8.83 5.58 11.48", "S 3.07 11.35 11.48", "S 2.89 8.65 8.12", "S 8.65 2.88 8.12", "S 5.77 0.00 8.12", "S 0.01 5.77 8.12"], "others": ["Ag 8.66 8.64 12.18", "Ag 2.89 2.87 12.18", "Ag 5.77 5.76 12.18", "Ag 0.00 11.53 12.18", "Ag 10.48 3.93 11.70", "Ag 4.72 9.70 11.70", "Ag 6.83 1.82 11.70", "Ag 1.07 7.58 11.70", "Ag 7.06 10.20 10.10", "Ag 7.31 4.17 10.10", "Ag 1.29 4.43 10.10", "Ag 1.54 9.93 10.10", "Ag 4.21 7.36 10.10", "Ag 9.98 1.60 10.10", "Ag 4.49 1.34 10.10", "Ag 10.25 7.10 10.10", "Ag 1.40 1.49 10.09", "Ag 7.16 7.25 10.09", "Ag 10.13 10.04 10.09", "Ag 4.37 4.28 10.09", "Ag 2.89 11.52 8.13", "Ag 8.66 5.75 8.13", "Ag 5.73 8.68 8.13", "Ag 11.50 2.92 8.13", "Ag 8.64 0.01 8.12", "Ag 2.87 5.77 8.12", "Ag 5.80 2.85 8.12", "Ag 0.03 8.62 8.12", "Ag 5.77 5.77 8.12", "Ag 11.53 0.00 8.12", "Ag 8.65 8.65 8.12", "Ag 2.88 2.88 8.12", "Ag 1.44 1.44 6.10", "Ag 7.20 7.21 6.10", "Ag 4.33 4.32 6.10", "Ag 10.09 10.09 6.10", "Ag 4.31 1.44 6.07", "Ag 10.08 7.21 6.07", "Ag 4.33 7.20 6.07", "Ag 10.09 1.43 6.07", "Ag 7.22 10.08 6.07", "Ag 7.20 4.34 6.07", "Ag 1.45 4.32 6.07", "Ag 1.44 10.10 6.07", "Ag 4.32 10.09 6.07", "Ag 10.09 4.33 6.07", "Ag 7.21 1.44 6.07", "Ag 1.44 7.20 6.07"]}, "run_times": ["r²SCAN+rVV10 relaxation of the starting surface in our DFT code, with other functionals' single points (80 atoms): 1,541 s on 16 vCPUs (AMD EPYC).", "r²SCAN+rVV10 relaxations of a gas in our DFT code, with other functionals' single points, 5 runs (1 to 3 atoms): 29 to 671 s each on 8 vCPUs (AMD EPYC).", "relaxations with the treatment undone, on the learned potential PET-MAD-S (1.6): 25 s on 32 vCPUs (Intel Xeon 6975P-C).", "r²SCAN+rVV10 relaxations of the surfaces that products leave behind, in our DFT code, with other functionals' single points, 2 runs (79 to 91 atoms): 731 to 1,891 s each on 32 vCPUs (AMD EPYC, Intel Xeon 6975P-C).", "basin hopping on the learned potentials PET-MAD-XS and PET-MAD-S (1.6), 2 runs (92 atoms): 1,218 to 2,105 s each on 16 vCPUs (AMD EPYC, Intel Xeon).", "random changes to structures, with no calculation, 2 runs: 6 to 8 s each on 4 vCPUs (AMD EPYC).", "relaxations with a learned potential, and not DFT, 4 runs (92 atoms): 2 to 48 s each on one shared H100.", "r²SCAN+rVV10 relaxations of a coverage's candidates in our DFT code, with other functionals' single points (92 atoms): 7,255 s on 32 vCPUs (AMD EPYC 9755)."]}